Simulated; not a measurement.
{"material": "amorphous SiO₂/largely crystalline HfO₂ with an oxide layer of 50% Be and 50% Y", "family": "dipole layers between amorphous silica and largely crystalline hafnia", "design": {"dopant": "Be", "codopant": "Y", "share": 50}, "added_cations_1e14_per_cm2": {"Be": 3.63, "Y": 3.63}, "method": "Learned potentials made this structure. NEP89 quenched the two films, and PET-MAD relaxed them, and then, with every mass set to 25 u, melted the middle of the stack at 5000 K, held it at 3200 K for 4.5 ps, cooled it to 1400 K in 9 ps and then to 100 K, and relaxed it. r²SCAN at 500 eV (PAW, Γ point, dipole correction) then relaxed it for up to 12 steps, towards 0.12 eV/Å. Atoms tagged 0 stayed where the potentials put them, and those tagged 2 moved as one body. The undoped stacks' and crystalline oxides' values were calculated beforehand in the DFT code, with the same PAW files. A threshold shift is the vacuum step of a blank, which is the same stack with a layer of HfO₂, less this stack's.", "check_against_measurements": "This method missed its check: for six elements, differences between mean shifts were 0.32 V off, where 0.25 was allowed and predicting no change gives 0.44. That supports a large change's direction, and not its size. The other quantities are unchecked. No measured shift was compared for Be. Measured with Y alone, in other stacks: −0.14 V for 0.1 nm of its oxide, and −0.22 V for 0.7 nm (Zheng et al., IEEE Transactions on Electron Devices, 2022).", "limits": "There is no silicon channel, gate metal or fixed charge, and the layer was put at the interface by hand. The potentials have no explicit long-range electrostatics. PET-MAD's energies favour large dipoles more than r²SCAN's do, so it probably exaggerates differences between layers. The slab's free faces can set its gap. The melt's height is fixed by an assumed volume for each oxide, which the added thickness mostly repeats.", "note": "This is one small glass. Its step scatters from glass to glass by 0.6 to 1.2 V, depending on the layer, so only the mean of many is a prediction. A state's shares are as the DFT code divides it among the atoms, and another division would give other shares.", "zero_of_the_shifts": "The blank only adds HfO₂ to HfO₂, which should shift nothing, yet its vacuum step lies 0.26 ± 0.05 V from that of the stack with no layer, for an unknown cause. So the zero of these shifts is unsure by about that much, and those from the blank were mostly more negative than the measured ones. This layer's mean shift is negative from the blank and positive from the stack with no layer, so the calculation doesn't show which way it moves a threshold.", "threshold_shift_of_all_cells_V": {"mean": -0.148, "standard_error": 0.07, "cells": 128, "mean_from_the_stack_with_no_layer": 0.117}, "r2SCAN": {"vacuum_step_hafnia_less_silica_eV": -1.402, "slab_gap_eV": 4.365, "highest_filled_state_shares": {"O": 0.94, "Si": 0.03, "Hf": 0.0, "Be": 0.0, "Y": 0.02}, "lowest_empty_state_shares": {"O": 0.39, "Si": 0.0, "Hf": 0.61, "Be": 0.0, "Y": 0.0}, "threshold_shift_V": -0.438, "largest_force_left_eV_per_angstrom": 0.09, "dopants": {"Be": {"effective_coordination_number": 3.38, "oxygen_bond_angstrom": 1.597, "share_of_its_oxygens_on_Si": 0.5, "share_of_its_oxygens_on_Hf": 0.57}, "Y": {"effective_coordination_number": 5.27, "oxygen_bond_angstrom": 2.303, "share_of_its_oxygens_on_Si": 0.5, "share_of_its_oxygens_on_Hf": 0.61}}, "Si_O_Si_bridges": 40, "oxygens_on_one_Si": 17, "O_O_bonds": 0}, "structure_from_the_learned_potentials": {"cell_angstrom": [10.5, 10.5, 28.0], "elements": "O Si O Si O O Si Si O Si O Si O O O O Si O O O O Si Si O O O Si O O O O O Si O O O O Si O O O O Si O O Si Si Si O O O Si O O Si O O O O O O Si Si O O O O O Si Si Si Si O Hf O O Hf O O O Hf Hf O O O Hf O Hf O Hf O O Hf O O O O Hf O O O O O Hf Hf O O Hf Hf O O Hf Hf O Hf O O Hf O O O O O O O O Hf O Hf O Hf O O O O O O Hf O O O Hf Hf Hf O Be Be Be Y O Y Y O O O O O O Y O O Be", "tags": "001110000111110001010111100110010101011101101011111100110110000000000011112222222112121111212222121111112121222222222121111222211122121211112111111111111111111111", "positions_angstrom": [[10.264, 2.8, 5.326], [2.263, 7.018, 6.87], [0.46, 5.87, 16.118], [6.111, 3.622, 11.698], [4.78, 9.884, 16.703], [3.798, 2.827, 8.115], [10.419, 5.594, 7.366], [8.931, 3.667, 5.835], [3.517, 6.931, 5.867], [8.412, 7.71, 13.409], [3.998, 0.877, 9.762], [4.02, 2.51, 9.753], [9.863, 4.007, 14.042], [5.676, 9.948, 11.12], [2.628, 7.058, 8.451], [5.298, 7.05, 7.691], [6.586, 6.3, 8.283], [7.549, 7.426, 14.8], [7.691, 7.498, 8.348], [9.023, 6.337, 10.318], [1.378, 5.684, 6.687], [9.752, 1.488, 11.052], [5.784, 9.015, 12.454], [9.216, 2.311, 9.762], [0.404, 0.39, 10.695], [4.754, 1.205, 6.174], [3.985, 2.627, 6.511], [5.537, 2.873, 10.382], [3.02, 3.165, 10.808], [5.816, 10.239, 8.144], [1.142, 0.468, 5.956], [4.107, 8.738, 9.65], [9.658, 3.0, 8.396], [3.324, 0.42, 14.724], [2.437, 2.69, 5.962], [3.359, 6.5, 10.874], [10.167, 6.987, 8.142], [7.72, 5.747, 11.046], [7.419, 8.824, 12.432], [5.157, 7.521, 12.504], [7.506, 3.908, 5.048], [1.596, 8.476, 10.479], [4.956, 10.096, 9.642], [3.308, 9.922, 7.266], [10.483, 2.534, 12.042], [5.055, 7.336, 6.104], [0.559, 9.549, 9.834], [9.077, 7.483, 9.176], [6.473, 5.98, 9.923], [8.537, 0.776, 11.793], [9.549, 8.887, 9.803], [4.298, 9.686, 15.124], [1.452, 8.335, 6.362], [1.031, 9.946, 8.363], [2.919, 7.676, 9.9], [7.605, 4.166, 11.343], [5.306, 8.948, 5.88], [5.425, 9.69, 13.9], [7.767, 6.442, 12.495], [5.923, 6.235, 5.238], [10.247, 4.506, 8.548], [1.723, 9.815, 6.941], [6.281, 4.722, 5.81], [6.855, 5.044, 7.299], [4.933, 3.802, 5.882], [8.547, 2.899, 7.217], [9.44, 5.187, 6.144], [0.447, 2.175, 7.811], [0.943, 2.064, 6.241], [4.836, 10.209, 6.839], [6.059, 3.402, 14.662], [0.103, 2.667, 13.631], [2.823, 5.921, 13.841], [1.674, 1.058, 15.504], [0.534, 6.428, 22.888], [0.528, 8.87, 22.95], [9.283, 2.482, 22.527], [2.279, 6.477, 20.929], [4.029, 6.427, 22.887], [2.28, 1.23, 20.945], [2.279, 7.723, 22.519], [7.366, 3.96, 17.169], [9.4, 8.473, 16.965], [9.28, 9.202, 21.136], [0.882, 9.476, 15.567], [5.782, 2.482, 22.527], [3.957, 10.488, 19.211], [7.291, 8.196, 16.703], [0.537, 0.023, 19.346], [2.168, 6.548, 18.841], [5.777, 6.481, 20.929], [7.486, 10.033, 16.011], [0.532, 5.064, 21.411], [2.28, 3.948, 21.13], [7.531, 8.87, 22.952], [0.531, 3.626, 22.946], [3.907, 2.748, 18.688], [9.28, 7.726, 22.52], [7.39, 7.803, 18.769], [8.24, 6.072, 17.003], [7.605, 5.222, 19.268], [4.594, 4.102, 14.648], [2.592, 5.021, 17.572], [0.723, 9.298, 17.74], [4.03, 10.316, 21.428], [9.278, 9.241, 13.591], [9.283, 6.478, 20.933], [9.155, 5.46, 15.165], [7.532, 10.318, 21.43], [5.782, 3.952, 21.132], [7.532, 1.184, 22.904], [2.281, 2.479, 22.528], [0.53, 10.316, 21.428], [9.284, 3.948, 21.128], [7.534, 5.064, 21.409], [0.534, 1.182, 22.904], [4.028, 8.868, 22.948], [9.255, 1.337, 18.869], [4.032, 1.182, 22.903], [1.85, 2.558, 16.796], [4.028, 5.643, 19.363], [10.212, 1.308, 14.509], [2.643, 8.272, 17.92], [5.782, 9.206, 21.14], [7.534, 3.627, 22.942], [5.781, 1.234, 20.945], [5.78, 7.724, 22.519], [3.565, 8.222, 15.008], [9.341, 10.154, 15.452], [9.367, 3.807, 16.662], [4.03, 5.064, 21.411], [2.279, 9.202, 21.137], [10.03, 0.608, 17.12], [9.281, 1.228, 20.947], [0.394, 7.76, 19.002], [7.529, 6.429, 22.882], [7.654, 2.503, 18.466], [0.729, 4.107, 17.395], [0.402, 5.312, 19.105], [5.577, 7.125, 16.893], [4.03, 3.625, 22.944], [9.14, 6.743, 18.786], [2.289, 1.602, 18.821], [5.9, 6.284, 18.751], [6.215, 2.789, 13.126], [3.979, 4.273, 18.167], [3.58, 9.671, 17.813], [8.454, 9.993, 12.474], [1.462, 7.303, 14.691], [5.13, 4.905, 12.097], [4.868, 6.381, 14.64], [5.796, 1.132, 18.556], [7.128, 4.651, 15.021], [9.848, 6.895, 13.852], [0.469, 2.637, 18.922], [6.4, 2.51, 15.985], [2.309, 0.18, 17.348], [5.515, 4.586, 17.684], [3.094, 4.007, 12.847], [7.655, 0.092, 19.285], [1.699, 2.666, 14.024], [4.674, 6.34, 11.569]]}, "structure_after_r2SCAN": {"cell_angstrom": [10.5, 10.5, 28.0], "elements": "O Si O Si O O Si Si O Si O Si O O O O Si O O O O Si Si O O O Si O O O O O Si O O O O Si O O O O Si O O Si Si Si O O O Si O O Si O O O O O O Si Si O O O O O Si Si Si Si O Hf O O Hf O O O Hf Hf O O O Hf O Hf O Hf O O Hf O O O O Hf O O O O O Hf Hf O O Hf Hf O O Hf Hf O Hf O O Hf O O O O O O O O Hf O Hf O Hf O O O O O O Hf O O O Hf Hf Hf O Be Be Be Y O Y Y O O O O O O Y O O Be", "tags": "001110000111110001010111100110010101011101101011111100110110000000000011112222222112121111212222121111112121222222222121111222211122121211112111111111111111111111", "positions_angstrom": [[10.264, 2.8, 5.326], [2.263, 7.018, 6.87], [0.327, 6.073, 15.839], [6.085, 3.566, 11.629], [4.752, 10.089, 16.417], [3.798, 2.827, 8.115], [10.419, 5.594, 7.366], [8.931, 3.667, 5.835], [3.517, 6.931, 5.867], [8.402, 7.789, 13.17], [3.888, 0.842, 9.704], [3.976, 2.475, 9.719], [9.798, 4.183, 13.743], [5.682, 10.051, 11.027], [2.628, 7.058, 8.451], [5.298, 7.05, 7.691], [6.586, 6.3, 8.283], [7.549, 7.591, 14.569], [7.691, 7.498, 8.348], [8.991, 6.29, 10.289], [1.378, 5.684, 6.687], [9.686, 1.501, 10.96], [5.799, 9.028, 12.274], [9.105, 2.226, 9.65], [0.341, 0.372, 10.702], [4.754, 1.205, 6.174], [3.985, 2.627, 6.511], [5.498, 2.778, 10.347], [2.968, 3.19, 10.71], [5.816, 10.239, 8.144], [1.142, 0.468, 5.956], [4.122, 8.715, 9.67], [9.658, 3.0, 8.396], [3.344, 0.586, 14.388], [2.437, 2.69, 5.962], [3.365, 6.446, 10.83], [10.167, 6.987, 8.142], [7.69, 5.69, 11.012], [7.432, 8.778, 12.102], [5.172, 7.543, 12.328], [7.506, 3.908, 5.048], [1.612, 8.484, 10.484], [4.913, 10.113, 9.592], [3.308, 9.922, 7.266], [10.436, 2.666, 11.776], [5.055, 7.336, 6.104], [0.556, 9.541, 9.832], [9.073, 7.461, 9.177], [6.428, 5.992, 9.917], [8.442, 0.873, 11.72], [9.557, 8.852, 9.826], [4.275, 9.838, 14.846], [1.452, 8.335, 6.362], [1.031, 9.946, 8.363], [2.922, 7.663, 9.898], [7.581, 4.102, 11.247], [5.306, 8.948, 5.88], [5.489, 9.717, 13.716], [7.724, 6.383, 12.46], [5.923, 6.235, 5.238], [10.247, 4.506, 8.548], [1.723, 9.815, 6.941], [6.281, 4.722, 5.81], [6.855, 5.044, 7.299], [4.933, 3.802, 5.882], [8.547, 2.899, 7.217], [9.44, 5.187, 6.144], [0.447, 2.175, 7.811], [0.943, 2.064, 6.241], [4.836, 10.209, 6.839], [5.92, 3.491, 14.56], [0.064, 2.858, 13.354], [2.768, 6.102, 13.682], [1.669, 1.228, 15.147], [0.436, 6.651, 22.502], [0.431, 9.093, 22.564], [9.185, 2.705, 22.141], [2.182, 6.7, 20.544], [3.931, 6.65, 22.501], [2.183, 1.452, 20.56], [2.182, 7.946, 22.133], [7.316, 4.213, 16.98], [9.327, 8.694, 16.642], [9.182, 9.425, 20.75], [0.824, 9.688, 15.228], [5.685, 2.705, 22.141], [3.878, 10.726, 18.845], [7.226, 8.47, 16.405], [0.456, 0.238, 18.977], [2.074, 6.75, 18.462], [5.679, 6.704, 20.543], [7.438, 10.3, 15.705], [0.435, 5.287, 21.025], [2.183, 4.17, 20.744], [7.434, 9.093, 22.566], [0.433, 3.849, 22.56], [3.82, 2.989, 18.293], [9.182, 7.948, 22.134], [7.317, 8.015, 18.438], [8.166, 6.267, 16.694], [7.487, 5.434, 18.891], [4.476, 4.214, 14.467], [2.508, 5.238, 17.171], [0.668, 9.515, 17.398], [3.933, 10.539, 21.042], [9.218, 9.336, 13.341], [9.186, 6.7, 20.547], [9.04, 5.616, 14.859], [7.434, 10.541, 21.044], [5.684, 4.175, 20.746], [7.434, 1.407, 22.518], [2.183, 2.702, 22.142], [0.433, 10.539, 21.042], [9.187, 4.171, 20.742], [7.436, 5.287, 21.023], [0.436, 1.406, 22.518], [3.931, 9.091, 22.562], [9.182, 1.559, 18.501], [3.934, 1.405, 22.517], [1.76, 2.73, 16.453], [3.92, 5.856, 18.986], [10.177, 1.496, 14.197], [2.59, 8.483, 17.586], [5.684, 9.429, 20.754], [7.436, 3.85, 22.556], [5.684, 1.456, 20.56], [5.682, 7.947, 22.133], [3.496, 8.411, 14.744], [9.287, 10.383, 15.123], [9.274, 3.982, 16.348], [3.933, 5.286, 21.025], [2.182, 9.425, 20.751], [9.986, 0.82, 16.772], [9.184, 1.452, 20.561], [0.331, 7.974, 18.642], [7.431, 6.652, 22.496], [7.585, 2.745, 18.248], [0.648, 4.289, 17.049], [0.314, 5.523, 18.739], [5.5, 7.4, 16.565], [3.932, 3.848, 22.558], [9.08, 6.978, 18.42], [2.234, 1.822, 18.447], [5.789, 6.537, 18.397], [6.157, 2.791, 13.078], [3.891, 4.505, 17.774], [3.512, 9.882, 17.487], [8.402, 10.012, 12.214], [1.393, 7.49, 14.436], [5.151, 4.898, 11.954], [4.78, 6.503, 14.51], [5.745, 1.344, 18.062], [7.012, 4.738, 14.836], [9.85, 7.02, 13.541], [0.403, 2.857, 18.585], [6.22, 2.644, 15.927], [2.269, 0.373, 16.984], [5.41, 4.874, 17.302], [3.022, 4.24, 12.611], [7.584, 0.289, 18.862], [1.653, 2.871, 13.738], [4.774, 6.332, 11.385]]}, "run_times": ["melt and quench of 2 cells with the learned potential PET-MAD, 64 runs (162 atoms): 2,547 to 5,842 s each on 4 vCPUs (AMD EPYC, Intel Xeon).", "r²SCAN relaxation, 128 runs (162 atoms): 96 to 943 s each on 16 vCPUs (AMD EPYC, Intel Xeon).", "HSE06 single point, 4 runs (162 atoms): 410 to 901 s each on 16 vCPUs (AMD EPYC, Intel Xeon)."]}